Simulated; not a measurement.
{"formula": "Y2Co12Si7", "space_group": "P-6", "property": "plasma frequency and Fermi velocity", "method": {"name": "r²SCAN", "program": "The DFT code and BoltzTraP2 26.3.1", "known_error": "In our tests on 28 metals, its plasma frequencies missed the measured ones by 13% in the median and were mostly too high, most of all in the magnets Fe and FeSn, at 1.7 and 2.6 times the measured."}, "notes": ["BoltzTraP2 interpolated the bands from 234 irreducible k-points. The sums over the Fermi surface are at 300 K, without spin–orbit coupling. The plasma frequency is Drude's, unscreened. All electrons are taken to have one mean free path λ, which isn't calculated. Correlations that make electrons heavier are left out.", "These are the figures of the magnetic order that is given, and can change much with that order.", "The remaining notes are on the crystal's structure and ground state.", "r²SCAN puts the magnetic metals Cr, Fe and Co too low in energy beside many of their compounds, so one that has been made can seem unstable, most of all where that element is among its competing phases.", "r²SCAN can give a metal moments that are too large, or that the real one lacks, and can choose the wrong order."], "values": {"plasma_frequency_eV": 1.55, "rms_fermi_velocity_1e5_m_per_s": 1.39, "resistivity_times_mean_free_path_1e-16_ohm_m2": 32.1, "lowest_plasma_frequency_eV": 1.23, "highest_plasma_frequency_eV": 2.05, "resistivity_times_mean_free_path_along_best_axis_1e-16_ohm_m2": 18.8, "resistivity_times_mean_free_path_along_worst_axis_1e-16_ohm_m2": 49.7, "spin_polarisation_of_current_percent": 15}, "structure": {"cell": {"a": 9.032, "c": 3.664}, "sites": [["Y", "1a", 0, 0, 0], ["Y", "1d", "1/3", "2/3", 0.5], ["Co", "3j", 0.1021, 0.3881, 0], ["Co", "3j", 0.3894, 0.2044, 0], ["Co", "3k", 0.046, 0.7633, 0.5], ["Co", "3k", 0.5552, 0.122, 0.5], ["Si", "1e", "2/3", "1/3", 0], ["Si", "3j", 0.0633, 0.6197, 0], ["Si", "3k", 0.2685, 0.0399, 0.5]], "relaxed_in": "r²SCAN", "starting_structure": "a calculated one from the Alexandria database"}, "ground_state": {"method": "r²SCAN", "program": "dft", "energy_above_hull_meV_per_atom": 36, "magnetic_order": "ferromagnetic"}, "notes_on_the_results": {"notes": ["The plasma frequency is 1.23 eV in the ab plane and 2.05 along c, with a root mean square of 1.55.", "The resistivity times λ is 49.7 × 10⁻¹⁶ Ω m² in the ab plane and 18.8 along c, with a harmonic mean of 32.1.", "The mean plasma frequency is 1.18 eV for the majority spin and 1.01 eV for the minority spin, which add in squares. In these sums the two spins have 0.40 and 0.20 states per eV and atom, with root-mean-square velocities of 1.29 and 1.57 × 10⁵ m/s. With one relaxation time, the current's spin polarisation is 15%, in favour of the majority spin."]}, "run_times": {"this_property": ["r²SCAN single point with band energies, 7 runs (21 atoms, 504 k-points, spin-polarised): from 70 s (bands at 120 k-points) to 2.9 min (bands at 160 k-points) on 16 vCPUs, summing to 12 min.", "BoltzTraP2, band interpolation and Boltzmann transport, 3 runs (21 atoms): from 5 s (20 bands, 35 irreducible k-points) to 5 s (21 bands, 234 irreducible k-points) on 4 vCPUs (Intel Xeon), summing to 15 s.", "Together these used 3.2 vCPU-hours."]}}